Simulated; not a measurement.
{"formula": "Sr6Al7O16F", "space_group": "I-42d", "property": "point defect", "of": {"defect": "Fe on Al's site", "site": ["Al", "16e", 0.0163, 0.7301, 0.392]}, "method": {"name": "DD-RSH-CAM supercell at one k-point, with the atoms held where r²SCAN left them after a search in PBEsol, and corrected for its size", "program": "VASP 6.6.1, with our DFT code for the band gap and the permittivities, and pydefect 0.10.1 for the correction", "known_error": "Only four levels of V to Ni in semiconductors were checked, which were 0.5 eV from measured ones on average and up to 1.2."}, "notes": ["VASP then ran DD-RSH-CAM on six of the defect's structures and on the perfect cell, with the atoms held. Those are the states that were stable in r²SCAN or might become so, with any other spin that lay lowest in PBEsol but that neither of the two could hold, and the hybrid hasn't tested any other charge. The valence-band top is the perfect cell's highest level, moved by r²SCAN's step from its k-point to the true top, and the gap of 7.7 eV is DD-RSH-CAM's by our DFT code. DD-RSH-CAM's share of exact exchange falls from 100% at short range to 38% at long range, which is the inverse of the crystal's electronic permittivity, and is half way between at 0.4 Å.", "Only the nearest neighbours are listed, so longer bonds may be left out.", "The remaining notes are on the crystal's structure and ground state.", "The gap in r²SCAN is typically 20 to 30% too narrow, by our tests."], "caution": "Some of these results are doubtful; see the notes after them.", "structure": {"cell": {"a": 12.376, "c": 12.187}, "sites": [["Sr", "8c", 0, 0, 0.2993], ["Sr", "8d", 0.1057, 0.25, 0.125], ["Sr", "8d", 0.6403, 0.25, 0.125], ["Al", "4a", 0, 0, 0], ["Al", "8d", 0.3731, 0.25, 0.125], ["Al", "16e", 0.0163, 0.7301, 0.392], ["O", "16e", 0.0378, 0.2021, 0.7262], ["O", "16e", 0.048, 0.6021, 0.3373], ["O", "16e", 0.0669, 0.1907, 0.3119], ["O", "16e", 0.1474, 0.7153, 0.8309], ["F", "4b", 0, 0, 0.5]], "relaxed_in": "r²SCAN", "starting_structure": "a guess, made by putting other elements into another crystal's structure, and relaxing or resizing it with learned potentials"}, "values": {"host_band_gap_eV": 7.7, "stable_charges": [2, 1, 0, -1], "transition_levels": [{"charges": "+2/+1", "above_valence_band_eV": 0.26, "below_conduction_band_eV": 7.45}, {"charges": "+1/0", "above_valence_band_eV": 1.39, "below_conduction_band_eV": 6.31}, {"charges": "0/-1", "above_valence_band_eV": 6.56, "below_conduction_band_eV": 1.15}]}, "ground_state": {"method": "r²SCAN", "program": "our DFT code", "energy_above_hull_meV_per_atom": 1, "magnetic_order": "none"}, "notes_on_the_results": {"notes": ["Charges from +3 to −3 were calculated, in a supercell of 60 atoms whose images lie 10.7 Å apart. There, at one mean-value k-point, away from Γ, VASP relaxed 43 defect structures with PBEsol, and then, with r²SCAN, the best at each charge that the defect held. A relaxation stops, often at its first step in the second functional, once it is predicted to gain under 4 meV more in the first or 8 meV in the second, and that gain is counted. One that runs out of steps may have up to 50 meV left. The size correction (after Kumagai and Oba) uses a static permittivity of 9.0 to 9.4 by axis. Of three sites it is on the one that is lowest at a charge of −1, by 0.12 and 0.63 eV in PBEsol. Its other charges were started only there, and on another site its levels may differ.", "As the Fermi level rises through the gap, the defect's charge goes from +2 to +1, then 0, then −1. (+2/+1) lies 0.26 eV above the valence-band top and 7.45 eV below the conduction-band bottom. (+1/0) lies 1.39 eV above the valence-band top and 6.31 eV below the conduction-band bottom. (0/−1) lies 6.56 eV above the valence-band top and 1.15 eV below the conduction-band bottom.", "Counting from the valence-band top, the study from r²SCAN's energies, in HSE06's gap of 5.3 eV, has (+2/+1) at 0.39 eV; (+1/0) at 1.46 eV; (0/−1) at 4.68 eV. That puts (+2/+1) 4.88 eV, (+1/0) 3.80 eV and (0/−1) 0.58 eV below HSE06's conduction-band bottom.", "At a charge of −1, with four unpaired electrons and 96% of the atoms' spin on one Fe, it has 4 O at 1.85 to 2.11 Å, where Al had 4 O at 1.72 to 1.79 Å, and lies 0.3 Å off the site. At a charge of 0, with five unpaired electrons and 90% of the atoms' spin on one Fe, it has 4 O at 1.81 to 1.90 Å, where Al had 4 O at 1.72 to 1.79 Å. At a charge of +1, with four unpaired electrons and 83% of the atoms' spin on one Fe, it has 4 O at 1.71 to 1.83 Å, where Al had 4 O at 1.72 to 1.79 Å. At a charge of +2, with three unpaired electrons and 73% of the atoms' spin on one Fe, it has 4 O at 1.67 to 1.75 Å, where Al had 4 O at 1.72 to 1.79 Å.", "At a charge of +2, DD-RSH-CAM leaves a force of 4.7 eV/Å, net of any in the perfect cell, on an atom, so that state might gain up to some tenths of an eV by relaxing.", "Where Fe has a partly filled d or f shell, its levels are less sure, since its structures and spins come from semilocal functionals, and a hybrid too can misplace such a shell. That near the valence-band top, and at so high a charge, (+2/+1) may not lie in the gap at all, given the error of the correction for the cell's size.", "In the study in r²SCAN, the last hole at a charge of +2 is bound hardly more deeply, if at all, than one that traps itself in the perfect crystal, which gains 1.22 eV with its self-interaction avoided. So it may belong or pass to the host, and that charge may not be stable. In our tests on nine oxides of Zn, Cd or main-group metals, DD-RSH-CAM's gap was always wider than the measured one, by 0.7 eV on average. So this gap may be too wide, and levels may lie nearer one edge or both than is given."]}, "run_times": {"this_property": ["Our DFT code, r²SCAN DFPT permittivity and Born charges with their ground state (60 atoms, 16 k-points, further k-points of its own for the field's response): 52 s on 16 vCPUs (Intel Xeon).", "Our DFT code, RPA@r²SCAN dielectric matrix at one q-point with its ground state (60 atoms, 1 k-point, 3,893 empty bands, 100 eV screening cutoff): 4.8 min on 16 vCPUs (Intel Xeon).", "Our DFT code, DD-RSH-CAM single point (60 atoms, 2×2×2 k-mesh): 2.7 min on 32 vCPUs (Intel Xeon).", "Our DFT code, r²SCAN single point (60 atoms, 16 k-points): 46 s on 4 vCPUs (Intel Xeon).", "Our DFT code, HSE06 single point (60 atoms, 2×2×2 k-mesh): 3.4 min on 32 vCPUs (Intel Xeon).", "Our DFT code, r²SCAN single point with band energies (60 atoms, 3×3×3 k-mesh, bands at 4 k-points): 20 s on 16 vCPUs (Intel Xeon).", "Our DFT code, r²SCAN DFPT Γ-point phonons, permittivity and Born charges with their ground state (60 atoms, 16 k-points, further k-points of its own for the field's response): 4.0 min on 16 vCPUs (Intel Xeon).", "pydefect, finite-size charge corrections, 50 runs: 1 to 4 s each on 4 vCPUs, summing to 2.1 min.", "Its runs, timed or not, include those on the perfect crystal, and the semilocal search for the defect's structures."]}}